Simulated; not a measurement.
{"formula": "Fe2Pd", "space_group": "Fd-3m", "property": "magnetic ground state among collinear orders", "method": {"name": "r²SCAN", "program": "dft", "known_error": "On metals of V to Ni other than oxides and halides in our tests, it told rightly whether a magnet has a net moment or is an antiferromagnet in 82 of 96, made strong magnets' net moments 14% too large on average, and gave moments to 13 of 22 that have no magnetic order. Its competing phases and elements may have used one too. Put on one zero, their energies agreed within 0.13 meV per atom in nine of ten, but about one magnetic run in fifty ended in another state."}, "notes": ["The moments are spins alone, and a site's is that within a sphere whose radius is about 0.4 of its atom's shortest bond.", "Moments that are too large can reverse the polarisation's sign, as they do in iron.", "r²SCAN puts the magnetic metals Cr, Fe and Co too low in energy beside many of their compounds, so one that has been made can seem unstable, most of all where that element is among its competing phases.", "In our tests r²SCAN made most magnetic metals' net moments too large, a few by over half. A weak moment can be several times too large, and even a large one may not be real."], "caution": "Some of these results are doubtful; see the notes after them.", "values": {"magnetic_order": "ferromagnetic", "kind_of_order_is_decided_in_this_method": true, "net_moment_μB_per_formula_unit": 5.96, "magnetisation_T": 1.77, "site_moments_μB": {"Fe": 2.91, "Pd": 0.35}, "spin_polarisation_at_fermi_level_percent": -53, "list_of_orders": [{"order": "parallel spins", "energy_meV_per_magnetic_atom": 0}, {"order": "spins opposed in 1/4 of the Fe–Fe pairs at 2.40 Å and half at 4.16 Å", "energy_meV_per_magnetic_atom": 196}, {"order": "spins opposed in 1/3 of the Fe–Fe pairs at 2.40 Å and 2/3 at 4.16 Å", "energy_meV_per_magnetic_atom": 225}, {"order": "spins opposed in 2/3 of the Fe–Fe pairs at 2.40 Å and 2/3 at 4.16 Å", "energy_meV_per_magnetic_atom": 395}]}, "structure": {"origin_choice": 2, "cell": {"a": 6.792}, "sites": [["Fe", "16c", 0, 0, 0], ["Pd", "8b", 0.375, 0.375, 0.375]], "relaxed_in": "r²SCAN", "starting_structure": "a calculated one from the Open Quantum Materials Database"}, "ground_state": {"method": "r²SCAN", "program": "dft", "energy_above_hull_meV_per_atom": 73}, "notes_on_the_results": {"notes": ["By their coarse meshes of k-points, the list's energies can be several meV off.", "The polarisation is averaged over about 0.1 eV, and is negative since it favours the minority spin.", "This is the lowest state found from seven collinear starts. The list's distances and energies, per Fe, are from rougher runs with fewer k-points, on the structure relaxed from parallel spins. With the two compared states relaxed and with the full k-points, the best other state lies 184 meV per Fe higher. The list leaves out further states, from +400 up."]}}